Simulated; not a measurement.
{"formula": "NHS7", "space_group": "Pnma", "property": "Bader charges", "method": {"name": "r²SCAN+rVV10, with Bader's analysis of the density", "program": "our DFT code", "known_error": "In our tests on over 100 crystals, our DFT code's and VASP's mean charges of an element differed by 0.01 e in the median, and by about 0.3 e at most, in perchlorates, where our DFT code's match a calculation with all the electrons."}, "notes": ["Sites are numbered by element in the order of the structure's list, and are given only where an element's atoms differ by 0.05 e or more.", "A Bader charge is not an oxidation state: in a salt it's usually smaller, and in an alloy it also counts how the atoms share the space.", "Our own script averages the atoms' charges, and gives any maximum of the density on a bond between two like atoms of a non-metal or metalloid to those atoms.", "The remaining notes are on the crystal's structure and ground state.", "In a crystal of molecules, the gap in r²SCAN+rVV10 was typically 35 to 45% narrower than by G₀W₀ in our tests."], "caution": "The crystal's structure or ground state is in some doubt; see the notes after the results.", "structure": {"cell": {"a": 7.746, "b": 13.183, "c": 7.579}, "sites": [["N", "4c", 0.2352, 0.25, 0.2121], ["H", "4c", 0.1041, 0.25, 0.1994], ["S", "4c", 0.3888, 0.25, 0.7975], ["S", "8d", 0.0271, 0.624, 0.1632], ["S", "8d", 0.1692, 0.6375, 0.7429], ["S", "8d", 0.2216, 0.5818, 0.9902]], "relaxed_in": "r²SCAN+rVV10", "starting_structure": "a measured one from the Crystallography Open Database"}, "values": {"mean_charges_e": {"N": -1.39, "H": 0.45, "S": 0.13}, "charges_of_unlike_sites_e": {"S1": 0.0, "S2": -0.02, "S3": 0.51, "S4": -0.03}, "mean_basin_volumes_Å3": {"N": 13.8, "H": 3.0, "S": 25.2}}, "ground_state": {"method": "r²SCAN+rVV10", "program": "our DFT code", "energy_above_hull_meV_per_atom": 103, "magnetic_order": "none"}, "notes_on_the_results": {"notes": ["The remaining notes are on the crystal's structure and ground state.", "Learned potentials relaxed some other structures of this formula and put them higher, and DFT didn't calculate them, so one may still be lower."]}, "run_times": {"this_property": ["Our DFT code, r²SCAN+rVV10 single point with Bader charges (36 atoms, 75 k-points): 26 s on 16 vCPUs (Intel Xeon)."]}}